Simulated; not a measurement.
{"formula": "Cu2CdSnTe4", "space_group": "I-42m", "property": "point defect", "of": {"defect": "Cu vacancy"}, "method": {"name": "DD-RSH-CAM supercell at one k-point, with the atoms held where r²SCAN+rVV10 left them after a search in PBEsol, and corrected for its size", "program": "VASP 6.6.1, with our DFT code for the band gap and the permittivities, and pydefect 0.10.1 for the correction", "known_error": "This sort of defect wasn't checked systematically, but donors' levels deeper than 0.1 eV were 0.4 eV from measured ones on average, and anion vacancies' 0.2 eV."}, "notes": ["Those differ slightly, which adds to the error of any difference between the runs, and can by itself fail a check.", "A shallow level's depth isn't the hybrid's own, since the model takes its mass and permittivity from the study in r²SCAN.", "The remaining notes are on the crystal's structure and ground state.", "r²SCAN+rVV10 puts Cu's and Ag's filled d levels too high, so such a compound's gap is typically 0.6 to 1.1 eV too narrow, and can close.", "With spin–orbit coupling a gap in r²SCAN+rVV10 is usually too narrow, so it needn't be nearer the real one than the gap without."], "caution": "Some of these results are doubtful; see the notes after them.", "values": {"host_band_gap_eV": 0.85, "stable_charges": [0, -1], "transition_levels": [{"charges": "0/-1", "above_valence_band_eV": 0.04, "below_conduction_band_eV": 0.82, "kind": "shallow acceptor"}]}, "structure": {"cell": {"a": 6.218, "c": 12.299}, "sites": [["Cu", "4d", 0, 0.5, 0.25], ["Cd", "2a", 0, 0, 0], ["Sn", "2b", 0, 0, 0.5], ["Te", "8i", 0.2479, 0.2479, 0.358]], "relaxed_in": "r²SCAN+rVV10", "starting_structure": "a calculated one from the Materials Project"}, "ground_state": {"method": "r²SCAN+rVV10", "program": "our DFT code", "energy_above_hull_meV_per_atom": 12, "magnetic_order": "none"}, "notes_on_the_results": {"notes": ["Charges from +1 to −1 were calculated, in a supercell of 48 atoms whose images lie 11.6 Å apart. There, at one mean-value k-point, away from Γ, VASP relaxed six defect structures with PBEsol, and then, with r²SCAN+rVV10, the best at each charge that the defect held. A relaxation stops, often at its first step in the second functional, once it is predicted to gain under 4 meV more in the first or 8 meV in the second, and that gain is counted. One that runs out of steps may have up to 50 meV left. The size correction (after Kumagai and Oba) uses a static permittivity of 12.9 to 13.7 by axis, from our DFT code's perturbation theory with r²SCAN. That functional gives this crystal a direct gap of only 0.21 eV, so the permittivity is a rough one, from a coarse k-mesh that avoids the points of high symmetry.", "VASP then ran DD-RSH-CAM on two of the defect's structures and on the perfect cell, with the atoms held. Those are the states that were stable in r²SCAN or might become so, and the hybrid hasn't tested any other charge. The valence-band top is the perfect cell's highest level, moved by r²SCAN's step from its k-point to the true top, and the gap of 0.9 eV is DD-RSH-CAM's by our DFT code. Spin–orbit coupling is left out, and may narrow that gap by up to a few tenths of an eV. DD-RSH-CAM's share of exact exchange falls from 100% at short range to 7% at long range, which is the inverse of the crystal's electronic permittivity, and is half way between at 0.4 Å. In our tests DD-RSH-CAM gives Cu₂O its measured gap, but makes those of CuCl, CuBr and CuI 0.5 to 0.8 eV too wide.", "As the Fermi level rises through the gap, the defect's charge goes from 0 to −1. (0/−1) is shallow: no deeper state of its hole was found, and a hydrogen-like model with a calculated band mass of 0.45 free-electron masses binds it by roughly 0.036 eV. No positive state was found to be stable in the gap.", "Counting from the valence-band top, the study from r²SCAN+rVV10's energies, in HSE06's gap of 0.7 eV, has (0/−1) shallow, about 0.036 eV from the valence-band top by a hydrogen-like model.", "At a charge of −1, its 4 nearest Te (at first 2.57 Å away) move about 0.15 Å inwards.", "In DD-RSH-CAM some of the charge is in a band at a charge of 0, so that state is left out.", "These further numbers aren't settled. A state at a charge of 0 isn't counted, since some of the charge is in a band. If it is counted, then by DD-RSH-CAM's own states, at 0 and −1, (0/−1) lies 0.11 eV above the valence-band top. The energy of so spread a hole depends on the cell. At its one k-point, the perfect crystal's highest filled level lies 0.13 eV below the valence-band top, and the hole gains up to 0.12 eV by exchange with itself."]}, "run_times": {"this_property": ["Our DFT code, r²SCAN DFPT permittivity and Born charges with their ground state (8 atoms, 144 k-points, 9×9×9 k-mesh for the density and further k-points of its own for the field's response): 83 s on 16 vCPUs (AMD EPYC).", "Our DFT code, RPA@r²SCAN dielectric matrix at one q-point with its ground state (8 atoms, 4 k-points, 992 empty bands, 150 eV screening cutoff): 25 s on 16 vCPUs (AMD EPYC).", "Our DFT code, DD-RSH-CAM single point, 2 runs (8 atoms, 75 k-points): 67 s to 1.8 min each on 16 vCPUs.", "Our DFT code, DD-RSH-CAM's screened stand-in single point with band energies, 2 runs (8 atoms, 75 k-points): 77 s (bands at 3 k-points) and 97 s (bands at 2 k-points) on 16 vCPUs (AMD EPYC).", "Our DFT code, r²SCAN single point, 2 runs (8 atoms): 9 s (36 k-points) and 13 s (144 k-points) on 4 vCPUs (AMD EPYC).", "Our DFT code, r²SCAN single point with band energies, 4 runs (8 atoms): from 9 s (5×5×5 k-mesh, bands at 3 k-points) to 23 s (5×5×5 k-mesh, bands at 61 k-points) on 4 vCPUs (AMD EPYC), summing to 54 s.", "Our DFT code, HSE06 single point with band energies, 2 runs (8 atoms, 75 k-points): 79 s (bands at 2 k-points) and 1.8 min (bands at 3 k-points) on 16 vCPUs (AMD EPYC).", "Our DFT code, HSE06 single point (8 atoms, 75 k-points): 40 s on 16 vCPUs (AMD EPYC).", "Our DFT code, r²SCAN DFPT permittivity and Born charges with their ground state (8 atoms, 32 k-points): 8.8 min on 4 vCPUs (AMD EPYC).", "Our DFT code, r²SCAN DFPT Γ-point phonons with their ground state (8 atoms, 32 k-points): 29 min on 4 vCPUs (AMD EPYC).", "pydefect, finite-size charge corrections, 6 runs: 2 to 3 s each on 4 vCPUs, summing to 16 s.", "Its runs, timed or not, include those on the perfect crystal, and the semilocal search for the defect's structures."]}}